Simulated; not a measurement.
{"formula": "TiPt12Sn3", "space_group": "P4/mmm", "property": "Mössbauer parameters", "of": {"nucleus": "119Sn"}, "method": {"name": "r²SCAN", "program": "dft", "known_error": "In our tests its isomer shifts missed 27 measured ones by 0.12 mm/s on average, and its splittings were typically a quarter off, and too large for tin(II)."}, "notes": ["The parameters are for atoms at rest. Velocities are for the γ ray of 23.87 keV. The splitting has the sign of eQVzz, for the excited level's tabulated quadrupole moment Q of −132 mb (Stone, IAEA, INDC(NDS)-0833, 2021). A site's number counts its element's sites in the structure's order.", "The isomer shift is against CaSnO₃ or SnO₂, from the density at the nucleus by a straight line that is fitted to the measured shifts of 27 sites. How well it ranks similar crystals hasn't been tested.", "Spin–orbit coupling is left out, which can move the gradients at and beside Pt and Sn. In our tests it moved some heavy elements' by next to nothing, and Bi's in Bi₂Se₃ by over half."], "structure": {"cell": {"a": 3.994, "c": 16.047}, "sites": [["Ti", "1a", 0, 0, 0], ["Pt", "1c", 0.5, 0.5, 0], ["Pt", "1d", 0.5, 0.5, 0.5], ["Pt", "2h", 0.5, 0.5, 0.2461], ["Pt", "4i", 0, 0.5, 0.1173], ["Pt", "4i", 0, 0.5, 0.3733], ["Sn", "1b", 0, 0, 0.5], ["Sn", "2g", 0, 0, 0.2471]], "relaxed_in": "r²SCAN", "starting_structure": "a calculated one from the Alexandria database"}, "values": {"sites": {"Sn1": {"isomer_shift_mm_per_s": 1.39, "quadrupole_splitting_mm_per_s": -0.07, "Vzz_1e21_V_per_m2": 0.82, "asymmetry": 0, "Vzz_axis": "along c"}, "Sn2": {"isomer_shift_mm_per_s": 1.41, "quadrupole_splitting_mm_per_s": -0.12, "Vzz_1e21_V_per_m2": 1.49, "asymmetry": 0, "Vzz_axis": "along c"}}, "mean_isomer_shift_mm_per_s": 1.4}, "ground_state": {"method": "r²SCAN", "program": "dft", "energy_above_hull_meV_per_atom": 0, "magnetic_order": "none"}, "notes_on_the_results": {"notes": ["By Löwdin's projections, Sn1's valence shell holds 1.44 s and 2.57 p electrons, of which the p orbital along the axis of Vzz holds 0.86 electrons, and the two across it 0.86 each on average; Sn2's valence shell holds 1.45 s and 2.61 p electrons, of which the p orbital along the axis of Vzz holds 0.87 electrons, and the two across it 0.87 each on average. These counts move charge from anions to cations, so they compare only between sites with like neighbours, and to about 0.03 electron. In our tests an imbalance of under 0.2 electron followed the gradient poorly. In a few test crystals an s electron was worth about +3.6 mm/s of shift, and a p electron −0.4."]}, "run_times": {"this_property": ["r²SCAN single point with electric field gradients (16 atoms, 726 k-points): 11 s on 16 vCPUs (AMD EPYC).", "r²SCAN single point with electric field gradients (16 atoms, 324 k-points): 25 s on 4 vCPUs (AMD EPYC).", "r²SCAN single point (16 atoms, 864 k-points): 20 s on 16 vCPUs (AMD EPYC).", "Together these used 9.9 vCPU-minutes."]}}